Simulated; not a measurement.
{"formula": "TlSr2YBr8", "space_group": "P2/m", "property": "electric field gradients and quadrupole couplings", "method": {"name": "r²SCAN+rVV10", "program": "dft", "known_error": "In our tests on 74 crystals, 83 quadrupole couplings of various elements lay typically 10% from the measured ones, and within 25% four times in five, though small ones can be far off."}, "notes": ["The gradients are for atoms at rest. Vzz is the tensor's principal value of largest size. A coupling is the size of eQVzz/h, for the isotope's tabulated quadrupole moment Q (Stone, IAEA, INDC(NDS)-0833, 2021). A site's number counts its element's sites in the structure's order.", "Spin–orbit coupling is left out, which can move the gradients at and beside Tl. In our tests it moved some heavy elements' by next to nothing, and Bi's in Bi₂Se₃ by over half.", "We haven't compared a gradient at Tl with measurement, so the known error doesn't cover it.", "The remaining notes are on the crystal's structure and ground state.", "The gap of a halide in r²SCAN+rVV10 is typically 25 to 35% too narrow, by our tests."], "caution": "Some of these results are doubtful; see the notes after them.", "structure": {"cell": {"a": 6.729, "b": 9.267, "c": 7.033, "beta": 89.89}, "sites": [["Tl", "1a", 0, 0, 0], ["Sr", "2l", 0.5, 0.2494, 0.5], ["Y", "1b", 0, 0.5, 0], ["Br", "2m", 0.252, 0, 0.6231], ["Br", "2n", 0.2391, 0.5, 0.6641], ["Br", "4o", 0.2446, 0.2858, 0.1456]], "relaxed_in": "r²SCAN+rVV10", "starting_structure": "a calculated one from the Alexandria database"}, "values": {"sites": {"Tl": {"Vzz_1e21_V_per_m2": 8.94, "asymmetry": 1.0}, "Sr": {"Vzz_1e21_V_per_m2": 2.14, "asymmetry": 0.97, "isotope": "87Sr", "quadrupole_coupling_size_MHz": 15.8, "highest_NQR_line_MHz": 2.42}, "Y": {"Vzz_1e21_V_per_m2": 3.87, "asymmetry": 0.08}, "Br1": {"Vzz_1e21_V_per_m2": -6.27, "asymmetry": 0.3, "Vzz_axis": "at 73° to its shortest bond (to Sr)", "isotope": "79Br", "quadrupole_coupling_size_MHz": 46.8, "highest_NQR_line_MHz": 23.8}, "Br2": {"Vzz_1e21_V_per_m2": 12.5, "asymmetry": 0.92, "Vzz_axis": "towards a neighbouring Y", "isotope": "79Br", "quadrupole_coupling_size_MHz": 93.4, "highest_NQR_line_MHz": 52.8}, "Br3": {"Vzz_1e21_V_per_m2": 9.93, "asymmetry": 0.8, "Vzz_axis": "at 14° to its shortest bond (to Y)", "isotope": "79Br", "quadrupole_coupling_size_MHz": 74.1, "highest_NQR_line_MHz": 40.8}}}, "ground_state": {"method": "r²SCAN+rVV10", "program": "dft", "energy_above_hull_meV_per_atom": 71, "magnetic_order": "none"}, "notes_on_the_results": {"notes": ["By Löwdin's projections, Br1's p orbital along the axis of Vzz holds 1.86 electrons, and the two across it 1.79 each on average; Br2's p orbital along the axis of Vzz holds 1.75 electrons, and the two across it 1.85 each on average; Br3's p orbital along the axis of Vzz holds 1.76 electrons, and the two across it 1.83 each on average. These counts move charge from anions to cations, so they compare only between sites with like neighbours, and to about 0.03 electron. In our tests an imbalance of under 0.2 electron followed the gradient poorly.", "Where the asymmetry is near 1, Vzz's sign and axis say little."]}, "run_times": {"this_property": ["r²SCAN+rVV10 single point with electric field gradients (12 atoms, 96 k-points): 19 s on 16 vCPUs (Intel Xeon).", "r²SCAN+rVV10 single point (12 atoms, 96 k-points): 6 s on 16 vCPUs (AMD EPYC).", "Together these used 6.7 vCPU-minutes."]}}